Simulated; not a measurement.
{"formula": "BaCaPd", "space_group": "Pmma", "property": "electric field gradients and quadrupole couplings", "method": {"name": "r²SCAN+rVV10", "program": "our DFT code", "known_error": "In our tests on 74 crystals, 83 quadrupole couplings of various elements lay typically 10% from the measured ones, and within 25% four times in five, though small ones can be far off."}, "notes": ["The gradients are for atoms at rest. Vzz is the tensor's principal value of largest size. A coupling is the size of eQVzz/h, for the isotope's tabulated quadrupole moment Q (Stone, IAEA, INDC(NDS)-0833, 2021).", "The gradient at Pd is what is left of large parts that cancel. In our repeats of gradients over 0.3 × 10²¹ V/m² that passed our other checks, our DFT code's and VASP's sizes differed by over a quarter at 3 of 36 sites of Pd and 12 of 55 of Pt."], "caution": "Some of these results are doubtful; see the notes after them.", "structure": {"cell": {"a": 4.437, "b": 3.962, "c": 11.667}, "sites": [["Ba", "2e", 0.25, 0, 0.1467], ["Ca", "2f", 0.25, 0.5, 0.6161], ["Pd", "2e", 0.25, 0, 0.4201]], "relaxed_in": "r²SCAN+rVV10", "starting_structure": "a calculated one from the Alexandria database"}, "values": {"sites": {"Ba": {"Vzz_1e21_V_per_m2": 3.29, "asymmetry": 0.49, "Vzz_axis": "along b", "isotope": "137Ba", "quadrupole_coupling_size_MHz": 18.8, "highest_NQR_line_MHz": 9.75}, "Ca": {"Vzz_1e21_V_per_m2": 2.38, "asymmetry": 0.47, "isotope": "43Ca", "quadrupole_coupling_size_MHz": 2.35, "highest_NQR_line_MHz": 0.492}, "Pd": {"Vzz_1e21_V_per_m2": 3.48, "asymmetry": 0.92, "isotope": "105Pd", "quadrupole_coupling_size_MHz": 55.5, "highest_NQR_line_MHz": 14.9}}}, "ground_state": {"method": "r²SCAN+rVV10", "program": "our DFT code", "energy_above_hull_meV_per_atom": 58, "magnetic_order": "none"}, "notes_on_the_results": {"notes": ["At Ca and Pd, a coarser mesh of k-points may change the gradient by up to a quarter, or by 0.04 × 10²¹ V/m² where it is small.", "Where the asymmetry is near 1, Vzz's sign and axis say little."]}, "run_times": {"this_property": ["Our DFT code, r²SCAN+rVV10 single point with electric field gradients, 2 runs (6 atoms): 9 s (880 k-points) and 15 s (1,820 k-points) on 16 vCPUs (Intel Xeon)."]}}